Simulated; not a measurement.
{"formula": "Ni3RhGa4", "space_group": "I4/mmm", "property": "Bader charges", "method": {"name": "r²SCAN, with Bader's analysis of the density", "program": "our DFT code", "known_error": "In our tests on over 100 crystals, our DFT code's and VASP's mean charges of an element differed by 0.01 e in the median, and by about 0.3 e at most, in perchlorates, where our DFT code's match a calculation with all the electrons."}, "notes": ["Sites are numbered by element in the order of the structure's list, and are given only where an element's atoms differ by 0.05 e or more.", "A Bader charge is not an oxidation state: in a salt it's usually smaller, and in an alloy it also counts how the atoms share the space.", "Our own script averages the atoms' charges, and gives any maximum of the density on a bond between two like atoms of a non-metal or metalloid to those atoms.", "Electrons between the atoms, as in an electride, count as an atom's unless the density has a maximum there."], "caution": "The crystal's structure or ground state is in some doubt; see the notes after the results.", "values": {"mean_charges_e": {"Ni": -0.31, "Rh": -0.79, "Ga": 0.43}, "charges_of_unlike_sites_e": {"Ni1": -0.2, "Ni2": -0.36}, "mean_basin_volumes_Å3": {"Ni": 12.1, "Rh": 16.4, "Ga": 11.7}}, "structure": {"cell": {"a": 4.002, "c": 12.409}, "sites": [["Ni", "2a", 0, 0, 0], ["Ni", "4e", 0, 0, 0.2554], ["Rh", "2b", 0, 0, 0.5], ["Ga", "8g", 0, 0.5, 0.1297]], "relaxed_in": "r²SCAN", "starting_structure": "a calculated one from the Alexandria database"}, "ground_state": {"method": "r²SCAN", "program": "our DFT code", "energy_above_hull_meV_per_atom": 60, "magnetic_order": "antiferromagnetic", "kind_of_order_is_decided_in_this_method": false}, "notes_on_the_results": {"notes": ["The remaining notes are on the crystal's structure and ground state.", "The magnetic order is undecided, since the lowest states are too close to rank with confidence. Only some starts reach its moments, and DFT often gives such a metal moments that the real one lacks, so this one's may not be real."]}, "run_times": {"this_property": ["Our DFT code, r²SCAN single point with Bader charges (16 atoms, 432 k-points, spin-polarised): 24 s on 16 vCPUs (AMD EPYC)."]}}